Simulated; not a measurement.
{"formula": "MgZnSe2", "space_group": "P-4m2", "property": "a dopant's or impurity's charge states, levels and formation energy", "of": {"defect": "Bi on Zn's site"}, "series": ["Guests on Zn's site in MgZnSe2 (P-4m2)", "Bi on Zn's site in different crystals"], "results": {"r²SCAN+rVV10": {"method": {"name": "r²SCAN+rVV10 supercell at one k-point, searched from several starting structures in PBEsol, corrected for its size, and set against HSE06's band edges, with the energies of the states that are stable or nearly so from a larger supercell of 96 atoms", "program": "VASP 6.6.1 for the supercells and the alignment of the band edges, and our DFT code for the host's permittivities, gap in HSE06 and competing phases, with our own scripts for the search, the relaxations and the size correction", "known_error": "As it's run here, against 16 measured levels of s and p elements on a site (12 in Si or Ge), this method was 0.09 eV off on average, or 7% of the gap (34% at worst), where guessing mid-gap is 31% off. That passed our mark. It gave no value for 2 more. The tests of the method as it's run here weren't blind: the calculation, and our rules for which values count, were refined after results on those cases had been seen, though nothing was fitted to them. Formation energies were checked only for 8 interstitial 3d metals in Si, and were 0.43 eV (16%) from measured ones on average, and mostly too low.", "formation_energies": "They are VASP's, all raised by 0.02 eV, which is our DFT code's difference from it on single points at a charge of +1, each with its own elements. That is because VASP's PAW files here are lighter."}, "values": {"host_band_gap_in_HSE06_eV": 2.94, "stable_charges": [1, 0, -1], "further_charges_may_be_stable": true, "transition_levels": [{"charges": "+1/0", "rests_on": "the carrier's orbital in the distorted cell without it, which avoids self-interaction", "above_valence_band_eV": 1.96, "below_conduction_band_eV": 0.98, "kind": "electron localised at the defect"}, {"charges": "0/-1", "above_valence_band_eV": null, "below_conduction_band_eV": null}], "formation_energy_with_fermi_level_at_valence_band_top_eV": {"+1": -0.46, "0": 1.5, "-1": 4.43, "-2": 7.8}, "formation_energy_with_fermi_level_in_mid_gap_eV": 1.01, "growth_for_these_energies": {"favours_the_defect": "most", "chemical_potentials_from_elements_at_0_K_eV": {"Bi": 0.0, "Zn": -0.93}, "in_equilibrium_with": ["the phases into which the crystal would decompose, in its place", "elemental Bi", "solid Bi₂Se₃ from the Materials Project", "solid ZnSe from the Materials Project"]}, "unpaired_electrons": {"+1": 0, "0": 1, "-1": 0}, "capture_of_a_carrier": {"charge_before": 0, "captures": "hole", "zero_phonon_line_eV": 1.96, "relaxation_energy_eV": 0.83, "mean_phonon_energy_meV": 16, "huang_rhys_factor": 52.6, "classical_barrier_to_nonradiative_capture_eV": 0.39, "emission_peak_if_radiative_eV": 1.14, "emission_width_at_300_K_eV": 0.49}}, "bader_charges": {"method": "Bader's partition of r²SCAN+rVV10's density in our DFT code, on VASP's structures and spins, in units of e. They are usually much smaller than formal charges.", "by_the_cell's_charge": {"+2": {"guest": 1.12, "atom_that_it_replaces": 0.85, "nearest_neighbours": [{"element": "Se", "count": 4, "mean_charge": -1.01, "in_the_perfect_crystal": -1.25}]}, "+1": {"guest": 1.13, "atom_that_it_replaces": 0.85, "nearest_neighbours": [{"element": "Se", "count": 4, "mean_charge": -1.16, "in_the_perfect_crystal": -1.25}]}, "−1": {"guest": 0.27, "atom_that_it_replaces": 0.85, "nearest_neighbours": [{"element": "Mg", "count": 2, "mean_charge": 1.64, "in_the_perfect_crystal": 1.64}, {"element": "Se", "count": 3, "mean_charge": -1.24, "in_the_perfect_crystal": -1.25}]}}}, "second_code": {"method": "Our DFT code repeated the stable states in r²SCAN+rVV10 as single points on VASP's structures and spins, with its own PAW files and its own energies of the elements. It then searched each for a lower electronic state, with the spin free and the atoms held. The structures, the band edges, any change in a larger supercell and any hydrogen-like estimate are taken from the first calculation, so those aren't checked. For a localised carrier only the closed shell at its structure was repeated, since its energy is taken from that.", "levels_above_valence_band": {"(+1/0)": {"VASP_eV": 1.96, "dft_eV": 1.97, "difference_as_percent_of_the_gap": 0.1}}, "formation_energy_from_the_elements_in_mid_gap": {"VASP_eV": 1.92, "dft_eV": 1.94, "difference_as_percent": 0.9}, "search_by_charge": {"+2": "It found no state more than 0.05 eV lower.", "+1": "It found no state more than 0.05 eV lower.", "−1": "It found no state more than 0.05 eV lower."}}}, "HSE06": {"method": {"name": "HSE06 supercell at one k-point, with the atoms relaxed from where r²SCAN+rVV10 left them after a search in PBEsol, and corrected for its size, with r²SCAN+rVV10's changes of energy in a larger supercell of 96 atoms", "program": "Our DFT code, after the semilocal runs in VASP 6.6.1, with our own scripts for the search, the relaxations and the size correction", "known_error": "As it's run here, against 18 measured levels of s and p elements on a site (13 in Si or Ge), this method was 0.08 eV off on average, or 9% of the gap (36% at worst), and mostly too high, where guessing mid-gap is 32% off. That passed our mark. The tests of the method as it's run here weren't blind: the calculation, and our rules for which values count, were refined after results on those cases had been seen, though nothing was fitted to them."}, "values": {"host_band_gap_eV": 2.94, "stable_charges": [1, 0, -1], "further_charges_may_be_stable": true, "transition_levels": [{"charges": "+1/0", "above_valence_band_eV": 2.24, "below_conduction_band_eV": 0.71}, {"charges": "0/-1", "above_valence_band_eV": 2.65, "below_conduction_band_eV": 0.29}]}}, "DD-RSH-CAM": {"method": {"name": "DD-RSH-CAM supercell at one k-point, with the atoms relaxed from where r²SCAN+rVV10 left them after a search in PBEsol, and corrected for its size, with r²SCAN+rVV10's changes of energy in a larger supercell of 96 atoms", "program": "Our DFT code, after the semilocal runs in VASP 6.6.1, with our own scripts for the search, the relaxations and the size correction", "known_error": "As it's run here, against 16 measured levels of s and p elements on a site (13 in Si or Ge), this method was 0.10 eV off on average, or 10% of the gap (42% at worst), and mostly too high, where guessing mid-gap is 31% off. That passed our mark. It gave no value for 2 more. The tests of the method as it's run here weren't blind: the calculation, and our rules for which values count, were refined after results on those cases had been seen, though nothing was fitted to them."}, "values": {"host_band_gap_eV": 3.75, "stable_charges": [1, 0, -1], "further_charges_may_be_stable": true, "transition_levels": [{"charges": "+1/0", "above_valence_band_eV": 2.65, "below_conduction_band_eV": 1.1}, {"charges": "0/-1", "above_valence_band_eV": 3.11, "below_conduction_band_eV": 0.65}], "capture_of_a_carrier": {"charge_before": 0, "captures": "hole", "zero_phonon_line_eV": 2.65, "relaxation_energy_eV": 0.83, "mean_phonon_energy_meV": 17, "huang_rhys_factor": 47.6, "classical_barrier_to_nonradiative_capture_eV": 1.01, "emission_peak_if_radiative_eV": 1.83, "emission_width_at_300_K_eV": 0.5}}}}, "formation_energy_from_the_elements_in_mid_gap": {"about": "The guest comes from its element at 0 K, and any atom that it replaces returns to its own, so no compound limits their chemical potentials. The Fermi level is in the middle of HSE06's gap, and each method has its own lowest charge there. The elements have r²SCAN's structures and magnetic orders in each method, but for weak moments and moves worth under 0.05 eV, and any change that r²SCAN found in a larger supercell is added in each. Unless it's noted otherwise, the r²SCAN and rev-vdW-DF2 values are VASP's, shifted by our DFT code's difference from it on single points in r²SCAN. The HSE06 value comes from the same code and supercells as its levels, with no dispersion forces. The rev-vdW-DF2 value comes from single points in VASP on r²SCAN's structures and spins, at each charge within 0.5 eV of the lowest in r²SCAN. HSE06's and rev-vdW-DF2's formation energies haven't been checked against measurements.", "r²SCAN+rVV10": {"program": "VASP, shifted towards our DFT code", "charge": 1, "energy_eV": 1.94}, "HSE06": {"program": "our DFT code", "charge": 1, "energy_eV": 2.23, "by_charge_with_fermi_level_at_valence_band_top_eV": {"+1": 0.76, "0": 3.0, "−1": 5.64}}, "rev-vdW-DF2": {"program": "VASP, shifted towards our DFT code", "charge": 1, "energy_eV": 1.82}, "agreement": {"on_the_sign": "they agree", "spread_eV": 0.41, "spread_as_percent_of_the_mean_size": 21}}, "explaining_quantities": {"about": "These are for the first supercell, and the charges that came out stable, except those whose energy is only an estimate. Each functional relaxes from the last one's structure, and stops once it's predicted to gain under 8 meV more (16 in r²SCAN, after its first step), so distances may be a few hundredths of an Å off its own minimum, or still the last one's. One k-point can split bonds that should be equal, by as much as 6% for a soft centre in a narrow gap, and so a splitting of that size doesn't show a real distortion. A guest's move off its site may be false too. Orbitals are Kohn–Sham ones at the supercell's one k-point, which misses the band edges, and count from that functional's own valence-band top with no correction for the cell's charge, so they aren't transition levels. The nearest atoms needn't all be bonded.", "host_band_edges_on_r²SCAN+rVV10's_structure_with_the_mean_potentials_aligned": {"r²SCAN+rVV10": {"valence_band_top_eV": 0.0, "conduction_band_bottom_eV": 2.42}, "HSE06": {"valence_band_top_eV": -0.35, "conduction_band_bottom_eV": 2.6}}, "host_static_permittivity_in_r²SCAN_principal_values": [7.8, 8.1, 8.1], "r²SCAN+rVV10": {"moments_and_shares": "within VASP's atomic spheres", "nearest_atoms_of_the_replaced_atom_Å": {"Se": [2.47, 2.47, 2.47, 2.47]}, "by_charge": {"+2": {"is_settled": false, "no_atom_moved_in_this_functional": true, "nearest_atoms_Å": {"Se": [2.75, 2.75, 2.75, 2.75]}, "guest_off_its_site_Å": 0.02, "largest_move_of_a_host_atom_Å": 0.3, "the_cell's_moment_μB": 1, "moment_on_the_guest_μB": 0.0, "highest_filled_orbital": {"eV": -0.23, "percent_on_the_guest": 11}, "lowest_empty_orbital": {"eV": 0.14, "percent_on_the_guest": 13}}, "+1": {"no_atom_moved_in_this_functional": true, "nearest_atoms_Å": {"Se": [2.8, 2.8, 2.81, 2.81]}, "guest_off_its_site_Å": 0.01, "largest_move_of_a_host_atom_Å": 0.35, "the_cell's_moment_μB": 0, "highest_filled_orbital": {"eV": 0.15, "percent_on_the_guest": 12}, "lowest_empty_orbital": {"eV": 2.51, "percent_on_the_guest": 50}}, "0": {"nearest_atoms_Å": {"Se": [2.78, 2.82, 2.82, 3.21]}, "guest_off_its_site_Å": 0.71, "largest_move_of_a_host_atom_Å": 0.5, "percent_of_the_trapped_carrier_on_the_guest": 60}, "-1": {"nearest_atoms_Å": {"Se": [2.82, 2.82, 2.84, 3.45], "Mg": [3.24, 3.26]}, "guest_off_its_site_Å": 0.91, "largest_move_of_a_host_atom_Å": 0.58, "the_cell's_moment_μB": 0, "highest_filled_orbital": {"eV": 1.96, "percent_on_the_guest": 59}, "lowest_empty_orbital": {"eV": 3.33, "percent_on_the_guest": 25}}}}, "HSE06": {"moments_and_shares": "Hirshfeld's and Voronoi's, in our DFT code", "nearest_atoms_of_the_replaced_atom_Å": {"Se": [2.47, 2.47, 2.47, 2.47]}, "by_charge": {"+2": {"is_settled": false, "nearest_atoms_Å": {"Se": [2.72, 2.72, 2.72, 2.72]}, "guest_off_its_site_Å": 0.02, "largest_move_of_a_host_atom_Å": 0.26, "the_cell's_moment_μB": 1, "moment_on_the_guest_μB": 0.04, "highest_filled_orbital": {"eV": -0.04, "percent_on_the_guest": 10}, "lowest_empty_orbital": {"eV": 0.76, "percent_on_the_guest": 11}}, "+1": {"nearest_atoms_Å": {"Se": [2.78, 2.78, 2.79, 2.79]}, "guest_off_its_site_Å": 0.01, "largest_move_of_a_host_atom_Å": 0.33, "the_cell's_moment_μB": 0, "highest_filled_orbital": {"eV": 0.33, "percent_on_the_guest": 10}, "lowest_empty_orbital": {"eV": 3.12, "percent_on_the_guest": 36}}, "0": {"nearest_atoms_Å": {"Se": [2.77, 2.79, 2.81, 3.12]}, "guest_off_its_site_Å": 0.69, "largest_move_of_a_host_atom_Å": 0.5, "the_cell's_moment_μB": 1, "moment_on_the_guest_μB": 0.53, "highest_filled_orbital": {"eV": 1.71, "percent_on_the_guest": 45}, "lowest_empty_orbital": {"eV": 3.02, "percent_on_the_guest": 44}}, "-1": {"nearest_atoms_Å": {"Se": [2.82, 2.82, 2.85, 3.4], "Mg": [3.26, 3.28]}, "guest_off_its_site_Å": 0.88, "largest_move_of_a_host_atom_Å": 0.57, "the_cell's_moment_μB": 0, "highest_filled_orbital": {"eV": 2.08, "percent_on_the_guest": 44}, "lowest_empty_orbital": {"eV": 3.9, "percent_on_the_guest": 20}}}}, "DD-RSH-CAM": {"moments_and_shares": "Hirshfeld's and Voronoi's, in our DFT code", "nearest_atoms_of_the_replaced_atom_Å": {"Se": [2.48, 2.48, 2.48, 2.48]}, "by_charge": {"+2": {"is_settled": false, "nearest_atoms_Å": {"Se": [2.71, 2.71, 2.71, 2.71]}, "guest_off_its_site_Å": 0.02, "largest_move_of_a_host_atom_Å": 0.25, "the_cell's_moment_μB": 1, "moment_on_the_guest_μB": 0.03, "highest_filled_orbital": {"eV": 0.08, "percent_on_the_guest": 11}, "lowest_empty_orbital": {"eV": 1.47, "percent_on_the_guest": 12}}, "+1": {"nearest_atoms_Å": {"Se": [2.78, 2.78, 2.78, 2.79]}, "guest_off_its_site_Å": 0.01, "largest_move_of_a_host_atom_Å": 0.32, "the_cell's_moment_μB": 0, "highest_filled_orbital": {"eV": 0.48, "percent_on_the_guest": 11}, "lowest_empty_orbital": {"eV": 3.83, "percent_on_the_guest": 36}}, "0": {"nearest_atoms_Å": {"Se": [2.78, 2.8, 2.82, 3.16]}, "guest_off_its_site_Å": 0.72, "largest_move_of_a_host_atom_Å": 0.5, "the_cell's_moment_μB": 1, "moment_on_the_guest_μB": 0.55, "highest_filled_orbital": {"eV": 1.8, "percent_on_the_guest": 46}, "lowest_empty_orbital": {"eV": 3.67, "percent_on_the_guest": 45}}, "-1": {"nearest_atoms_Å": {"Se": [2.82, 2.82, 2.84, 3.44], "Mg": [3.24, 3.27]}, "guest_off_its_site_Å": 0.9, "largest_move_of_a_host_atom_Å": 0.56, "the_cell's_moment_μB": 0, "highest_filled_orbital": {"eV": 2.25, "percent_on_the_guest": 45}, "lowest_empty_orbital": {"eV": 4.66, "percent_on_the_guest": 23}}}}}, "structure": {"host": {"relaxed_in": "r²SCAN+rVV10", "relaxed_by": "our DFT code", "cell": {"a": 4.081, "c": 5.816}, "sites": [["Mg", "1a", 0, 0, 0], ["Zn", "1c", 0.5, 0.5, 0.5], ["Se", "2g", 0, 0.5, 0.2628]], "starting_structure": "an ordered model of a disordered alloy, made by putting other elements into a structure from the Materials Project or the Crystallography Open Database and relaxing it with the learned potential PET-OMat"}, "defect_in_r²SCAN+rVV10": {"supercell_vectors_Å": [[-4.081, -8.161, -5.816], [4.081, -8.161, 5.816], [-8.161, 4.081, 5.816]], "the_16_nearest_atoms_from_the_guest_by_charge_Å": {"+2, not settled": [["Se", 0.0, 2.27, 1.55], ["Se", -0.01, -2.27, 1.55], ["Se", 2.3, 0.02, -1.52], ["Se", -2.29, 0.01, -1.52], ["Mg", 2.04, -2.12, -2.98], ["Zn", 0.01, -4.21, -0.06], ["Mg", -2.06, -2.12, -2.99], ["Mg", 2.04, 2.15, -2.99], ["Zn", -0.01, 4.21, -0.06], ["Mg", -2.06, 2.13, -2.99], ["Mg", 2.13, -2.04, 3.02], ["Zn", 4.22, 0.01, 0.12], ["Mg", 2.13, 2.06, 3.01], ["Mg", -2.13, 2.06, 3.02], ["Zn", -4.23, 0.0, 0.08], ["Mg", -2.14, -2.05, 3.02]], "+1": [["Se", -0.01, 2.32, 1.56], ["Se", -0.01, -2.31, 1.58], ["Se", -2.32, 0.0, -1.58], ["Se", 2.33, 0.02, -1.57], ["Zn", 0.02, -4.18, -0.04], ["Mg", 2.06, -2.1, -2.99], ["Zn", -0.03, 4.2, -0.06], ["Mg", 2.11, -2.07, 2.98], ["Zn", 4.21, 0.03, 0.07], ["Mg", 2.1, 2.1, 2.99], ["Mg", -2.12, -2.07, 3.0], ["Mg", -2.12, 2.08, 2.99], ["Mg", -2.09, -2.1, -3.0], ["Zn", -4.22, -0.01, 0.01], ["Mg", -2.07, 2.1, -3.02], ["Mg", 2.07, 2.13, -3.0]], "0": [["Se", -0.02, -1.86, 2.06], ["Se", -2.47, 0.63, -1.2], ["Se", 2.46, 0.66, -1.2], ["Se", -0.02, 2.66, 1.8], ["Mg", 2.03, -1.46, -2.53], ["Mg", -2.12, -1.47, -2.57], ["Zn", 0.0, -3.65, 0.38], ["Se", -2.01, -3.46, -0.99], ["Se", 2.05, -3.48, -0.97], ["Mg", 2.11, -1.48, 3.38], ["Mg", -2.13, -1.48, 3.4], ["Se", -0.04, -1.47, -4.02], ["Mg", -2.1, 2.7, -2.6], ["Mg", 2.08, 2.73, -2.6], ["Zn", 4.26, 0.63, 0.46], ["Zn", -4.28, 0.59, 0.43]], "-1": [["Se", -0.05, 1.82, 2.15], ["Se", -2.47, -0.84, -1.07], ["Se", 2.49, -0.81, -1.12], ["Mg", 1.82, 1.3, -2.34], ["Mg", -1.9, 1.29, -2.32], ["Se", -0.03, -2.86, 1.93], ["Zn", -0.1, 3.56, 0.44], ["Se", 1.97, 3.38, -0.86], ["Se", -2.14, 3.38, -0.85], ["Mg", 2.02, 1.32, 3.49], ["Se", -0.05, 1.32, -4.06], ["Mg", 2.02, -2.86, -2.47], ["Mg", -2.15, 1.36, 3.46], ["Zn", 4.19, -0.77, 0.61], ["Mg", -2.17, -2.9, -2.45], ["Zn", -4.26, -0.82, 0.54]]}}}, "notes": {"on all the methods": ["Charges from +3 to −3 were calculated, in a supercell of 48 atoms whose images lie 10.8 Å apart. There, at one mean-value k-point, away from Γ, VASP relaxed 62 defect structures with PBEsol, and then, with r²SCAN+rVV10, the best at each charge that the defect held. A relaxation stops, often at its first step in the second functional, once it is predicted to gain under 4 meV more in the first or 8 meV in the second (16 after its first step), and that gain is counted. One that runs out of steps may have up to 50 meV left. The size correction (after Kumagai and Oba) uses a static permittivity of 7.8 to 8.1 by axis. Of the structures in PBEsol, 28 began from random distortions, at charges of +2, +1, 0, −1 and −2. Where PBEsol left other forms near the best there, the lowest few were relaxed in r²SCAN+rVV10 too. Last, eleven in PBEsol began from the best structure of a nearby charge. That stage found no clearly lower state that is counted.", "Only the nearest neighbours are listed, so longer bonds may be left out.", "Every value leaves out spin–orbit coupling, which in r²SCAN+rVV10 narrows the host's gap by 0.12 eV (5%).", "The host was relaxed with its symmetry kept. On a coarser k-mesh that both codes took, VASP's gap with the supercell's PAW files differs from our DFT code's in HSE06 by −0.015 eV (−0.5%), and in DD-RSH-CAM by −0.023 eV (−0.6%).", "DD-RSH-CAM's share of exact exchange comes from the electronic permittivity in r²SCAN, and wasn't made self-consistent. Fitted to the screening in the random-phase approximation on r²SCAN's bands, its inverse range is 1.19 Å⁻¹.", "The search can still miss a lower structure. In 91 settled defects of a random sample, twelve further random starting structures at each charge that they held lowered the least energy at some Fermi level by over 0.1 eV in 11, in r²SCAN's first supercell. The median of those falls was 0.4 eV (17% of the gap), and the largest 1.9 eV. Counting unstable charges too, 27 of 424 states fell by over 0.1 eV. This record's values include no such further random structures.", "To scale any error here, 0.1 eV is 3.4% of this crystal's gap in HSE06. The tests and other runs of ours that the methods' notes cite mostly used earlier builds of the programs."], "on r²SCAN+rVV10": ["Aligned by the mean electrostatic potential, HSE06's valence-band top lies 0.35 eV below r²SCAN+rVV10's, and its conduction-band bottom 0.18 eV above r²SCAN+rVV10's, whose gap is 2.42 eV with the supercell's settings. Unless it is said below, a deep level stays put while those edges move, so its depth changes by that edge's shift.", "With r²SCAN+rVV10, VASP also relaxed the states that are stable or nearly so in a larger supercell, of 96 atoms whose images lie 14.2 Å apart, and corrected them likewise. That changed their energies by −0.11 eV at +2, −0.02 eV at +1, +0.02 eV at 0, +0.03 eV at 0 with the electron trapped and −0.01 eV at −1. The results include those changes, while the structures and the relaxation that follows a capture are the first cell's. Any other charge takes the change of the nearest one that was repeated without a trapped carrier. Counting from the valence-band top, the first cell alone gave (+1/0) at 1.91 eV. Not all of that is settled.", "At the level (+1/0) the electron is localised on a single Bi (one with 4 Se neighbours). Its energy is taken from the orbital that it fills, in the distorted cell with that orbital empty, since r²SCAN would spread it out, and moves with the conduction-band bottom from r²SCAN to HSE06. The level (0/−1) isn't settled, since if the localised electron comes out too deep, it comes out too near the conduction band. The crossing (+1/−1) doesn't depend on that, and lies 2.44 eV above the valence-band top.", "At a charge of +2, with one unpaired electron and 78% of the atoms' spin on four Se, it has 4 Se at 2.75 Å, where Zn had 4 Se at 2.46 Å. At a charge of +1, it has 4 Se at 2.80 Å, where Zn had 4 Se at 2.46 Å. At a charge of −1, it has 3 Se at 2.83 Å and 2 Mg at 3.25 Å, where Zn had 4 Se at 2.46 Å (of which 1 Se is now 3.45 Å away), and lies 0.9 Å off the site. At a charge of 0 the defect has the localised electron. 60% of its orbital is on one Bi, with 18% on one Se nearby. The Bi's 4 bonds to Se, of 2.80 Å, change by between −0.02 and +0.42 Å. The Bi moves 0.63 Å relative to those neighbours.", "These energies put the crystal 29 meV per atom above its competing phases of other formulas, which is within the functional's error, so it is taken as level with them, which narrows the chemical potentials' range or fixes them.", "At a charge of 0 the defect can capture a hole from the valence-band top, which frees 1.96 eV. The atoms then move, by 10.5 amu^½ Å in mass-weighted distance, and give 0.83 eV to phonons, so the emission peaks at 1.14 eV. Of that relaxation, 0.11 eV is the correction for the cell's size, mostly for the ions' polarisation beyond it. The motion and its forces are only those within the cell. By the forces that set off that motion, the phonons' mean energy is 16 meV, and so the Huang–Rhys factor is 53. That makes the band 0.27 eV wide at half its height in the cold, and 0.49 eV at 300 K. The two states' parabolas cross 0.39 eV up, which is the classical barrier to capture without light. Any error in HSE06's gap passes into these energies. Stiff modes rule the phonons' mean energy, so the Huang–Rhys factor is a lower bound. In our tests of an earlier version of this method in GaN, emission peaks were 0.15 to 0.9 eV too low, or 4 to 26% of its gap.", "Spin–orbit coupling is left out, and could move a level in the 6p shell of Bi by half an eV or more, though hardly one in its 6s shell.", "At a charge of +2 the last hole lies on the host, is repelled by the defect, and is bound by less than the valence-band top moves from r²SCAN to HSE06, so that charge isn't counted. Whether a charge more positive than +1 is stable isn't known, since that turns on an energy that this method can't give.", "These numbers aren't settled, and are only for information. With the Fermi level at the valence-band top, the formation energy came out at 0.22 eV at a charge of +3 and −0.49 eV at +2. Counted from the valence-band top, the runs put the level (+2/+1) at 0.03 eV and the level (0/−1) at 2.93 eV.", "With the Fermi level at the valence-band top, the formation energy is 11.52 eV at a charge of −3. By these runs that charge is never stable, and in a larger cell the defect may not keep it.", "With the Fermi level less than 0.46 eV above the valence-band top its energy is below zero, so it would form until it had pushed the Fermi level back.", "HSE06 often makes so wide a gap too narrow, by a few tenths of an eV or, in the widest, by over 2 eV, so levels may lie further from one edge or both than is given, and one just inside the true gap may be missed. The edges' error also passes into the formation energies of charged states, and of those with a shallow or localised carrier.", "The chemical potentials rest on energies at 0 K in r²SCAN+rVV10, by our DFT code, of the elements, the host and any competing phases, each relaxed within its symmetry and searched for lower magnetic states in small cells. Those phases were picked from lists of known and predicted crystals by earlier calculations and learned potentials' estimates, so one may have been missed. Unmeasured cells that seem to be only the host with a little of the guest weren't counted."], "on HSE06": ["Our DFT code then relaxed the perfect cell and eight of the defect's structures in HSE06, on the same lattice but without dispersion forces. The perfect cell's atoms moved by up to 0.01 Å, which gained 0.00 eV, and the defect's structures were given the same moves beforehand. The valence-band top and the gap of 2.94 eV are HSE06's by our DFT code for the crystal's own cell, whose atoms were relaxed likewise, but on a k-mesh and with its symmetry kept. That hardly changed the gap.", "A charge of +2 isn't counted, since in r²SCAN the last carrier at +2 lies on the host, and is repelled by the defect.", "At each structure's end our DFT code searched for a lower electronic state, with the net spin free. The atoms were held in that search, so it can miss a state that is lower only once they have moved. For the states that count it found none more than 0.03 eV lower.", "With r²SCAN+rVV10, VASP also relaxed the states that are stable or nearly so in a larger supercell, of 96 atoms whose images lie 14.2 Å apart, and corrected them likewise. That changed their energies by −0.11 eV at +2, −0.02 eV at +1, +0.03 eV at 0 and −0.01 eV at −1. HSE06 wasn't run in that cell, and its energies at those charges are given the same changes. Any other charge takes the change of the nearest one that was repeated without a trapped carrier. Where its own electron is spread and not trapped, that state takes the change of the one without it.", "Counting from the valence-band top, the study from r²SCAN+rVV10's energies, in the same gap, has (+2/+1) at 0.03 eV; (+1/0) at 1.96 eV; (0/−1) unsettled at 2.93 eV. That study's energy at a charge of 0 isn't plain r²SCAN's, whose self-interaction tends to spread a carrier. The trapped electron's energy is taken from its orbital, as calculated in the same structure without that carrier. Not all of that study's levels are settled.", "At a charge of +2, with one unpaired electron and 74% of the atoms' spin on four Se, it has 4 Se at 2.72 Å, where Zn had 4 Se at 2.47 Å. At a charge of +1, it has 4 Se at 2.78 Å, where Zn had 4 Se at 2.47 Å. At a charge of 0, with one unpaired electron and 53% of the atoms' spin on one Bi, it has 4 Se at 2.77 to 3.12 Å, where Zn had 4 Se at 2.47 Å, and lies 0.7 Å off the site. At a charge of −1, it has 4 Se at 2.82 to 3.40 Å and 2 Mg at 3.27 Å, where Zn had 4 Se at 2.47 Å, and lies 0.9 Å off the site.", "The defect's own relaxation in HSE06 gained 0.04 eV at +3, 0.02 eV at +2, 0.01 eV at +1, 0.01 eV at 0, 0.01 eV at −1, 0.01 eV at −2 and 0.01 eV at −3. With self-interaction taken out, the study in r²SCAN traps an electron 0.98 eV from the conduction-band bottom, at a charge of 0. Methods can differ by half an eV or more on such a carrier, even on one structure.", "Of that relaxation, 0.11 eV is the correction for the cell's size, mostly for the ions' polarisation beyond it. The motion and its forces are only those within the cell. By the forces that set off that motion, the phonons' mean energy is 17 meV, and so the Huang–Rhys factor is 43. That makes the band 0.27 eV wide at half its height in the cold, and 0.47 eV at 300 K. The two states' parabolas cross 0.73 eV up, which is the classical barrier to capture without light. Any error in HSE06's gap passes into these energies. Stiff modes rule the phonons' mean energy, so the Huang–Rhys factor is a lower bound. This hybrid's light, as it's calculated here, wasn't checked against measurement.", "Spin–orbit coupling is left out, and could move a level in the 6p shell of Bi by half an eV or more, though hardly one in its 6s shell. That near the valence-band top, and at so high a charge, (+2/+1) may not lie in the gap at all, given the error of the correction for the cell's size.", "HSE06 often makes so wide a gap too narrow, by a few tenths of an eV or, in the widest, by over 2 eV, so levels may lie further from one edge or both than is given, and one just inside the true gap may be missed."], "on DD-RSH-CAM": ["Our DFT code then relaxed the perfect cell and eight of the defect's structures in DD-RSH-CAM, on the same lattice but without dispersion forces. The perfect cell's atoms moved by up to 0.02 Å, which gained 0.04 eV, and the defect's structures were given the same moves beforehand. The valence-band top and the gap of 3.75 eV are DD-RSH-CAM's by our DFT code for the crystal's own cell, whose atoms were relaxed likewise, but on a k-mesh and with its symmetry kept. That widened the gap by 0.01 eV. DD-RSH-CAM's share of exact exchange falls from 100% at short range to 19% at long range, which is the inverse of the crystal's electronic permittivity, and is half way between at 0.4 Å.", "A charge of +2 isn't counted, since in r²SCAN the last carrier at +2 lies on the host, and is repelled by the defect.", "At each structure's end our DFT code searched for a lower electronic state, with the net spin free. The atoms were held in that search, so it can miss a state that is lower only once they have moved. For the states that count it found none more than 0.03 eV lower.", "With r²SCAN+rVV10, VASP also relaxed the states that are stable or nearly so in a larger supercell, of 96 atoms whose images lie 14.2 Å apart, and corrected them likewise. That changed their energies by −0.11 eV at +2, −0.02 eV at +1, +0.03 eV at 0 and −0.01 eV at −1. DD-RSH-CAM wasn't run in that cell, and its energies at those charges are given the same changes. Any other charge takes the change of the nearest one that was repeated without a trapped carrier. Where its own electron is spread and not trapped, that state takes the change of the one without it.", "As the Fermi level rises through the gap, the defect's charge seems to go from +2 to +1, then 0, then −1. (+2/+1) isn't settled, and came out 0.49 eV above the valence-band top and 3.27 eV below the conduction-band bottom. (+1/0) lies 2.65 eV above the valence-band top and 1.10 eV below the conduction-band bottom. (0/−1) lies 3.11 eV above the valence-band top and 0.65 eV below the conduction-band bottom.", "Counting from the valence-band top, the study from r²SCAN+rVV10's energies, in HSE06's gap of 2.9 eV, has (+2/+1) at 0.03 eV; (+1/0) at 1.96 eV; (0/−1) unsettled at 2.93 eV. That puts (+2/+1) 2.91 eV and (+1/0) 0.98 eV below HSE06's conduction-band bottom. That study's energy at a charge of 0 isn't plain r²SCAN's, whose self-interaction tends to spread a carrier. The trapped electron's energy is taken from its orbital, as calculated in the same structure without that carrier. Not all of that study's levels are settled.", "At a charge of +2, with one unpaired electron and 78% of the atoms' spin on four Se, it has 4 Se at 2.71 Å, where Zn had 4 Se at 2.47 Å. At a charge of +1, it has 4 Se at 2.78 Å, where Zn had 4 Se at 2.47 Å. At a charge of 0, with one unpaired electron and 55% of the atoms' spin on one Bi, it has 4 Se at 2.78 to 3.16 Å, where Zn had 4 Se at 2.47 Å, and lies 0.7 Å off the site. At a charge of −1, it has 4 Se at 2.82 to 3.44 Å and 2 Mg at 3.25 Å, where Zn had 4 Se at 2.47 Å, and lies 0.9 Å off the site.", "At a charge of −3 it can rearrange, but the best such structure that was found misses being stable by 0.60 eV where it comes nearest: it has 4 Se at 2.90 to 3.52 Å and 4 Mg at 2.98 to 3.12 Å, where Zn had 4 Se at 2.47 Å, and lies 1.3 Å off the site, and 2 Se atoms have moved 0.9 Å away from the defect's site.", "The defect's own relaxation in DD-RSH-CAM gained 0.09 eV at +3, 0.05 eV at +2, 0.02 eV at +1, 0.02 eV at 0, 0.01 eV at −1, 0.01 eV at −2 and 0.02 eV at −3. With self-interaction taken out, the study in r²SCAN traps an electron 0.98 eV from the conduction-band bottom, at a charge of 0. Methods can differ by half an eV or more on such a carrier, even on one structure.", "At a charge of 0 the defect can capture a hole from the valence-band top, which frees 2.65 eV. The atoms then move, by 11.0 amu^½ Å in mass-weighted distance, and give 0.83 eV to phonons, so the emission peaks at 1.83 eV. Of that relaxation, 0.11 eV is the correction for the cell's size, mostly for the ions' polarisation beyond it. The motion and its forces are only those within the cell. By the forces that set off that motion, the phonons' mean energy is 17 meV, and so the Huang–Rhys factor is 48. That makes the band 0.28 eV wide at half its height in the cold, and 0.50 eV at 300 K. The two states' parabolas cross 1.0 eV up, which is the classical barrier to capture without light. Any error in DD-RSH-CAM's gap passes into these energies. Stiff modes rule the phonons' mean energy, so the Huang–Rhys factor is a lower bound. This hybrid's light, as it's calculated here, wasn't checked against measurement.", "Spin–orbit coupling is left out, and could move a level in the 6p shell of Bi by half an eV or more, though hardly one in its 6s shell."]}, "run_times": ["HSE06 single point, with a search for lower states, in our DFT code, 2 runs (48 atoms): 73 to 129 s each on 8 vCPUs (AMD EPYC).", "HSE06 relaxation, with a search for lower states, in our DFT code, 9 runs (48 atoms): 86 to 1,221 s each on 8 vCPUs (AMD EPYC, Intel Xeon).", "HSE06 band edges of the host in our DFT code (4 atoms): 5 s on 16 vCPUs (AMD EPYC).", "HSE06 relaxation of the host's own cell in our DFT code (4 atoms): 27 s on 8 vCPUs (Intel Xeon).", "HSE06 band edges of the host in our DFT code (4 atoms): 19 s on 8 vCPUs (Intel Xeon).", "DD-RSH-CAM single point, with a search for lower states, in our DFT code, 2 runs (48 atoms): 92 to 221 s each on 8 vCPUs (AMD EPYC).", "DD-RSH-CAM relaxation, with a search for lower states, in our DFT code, 9 runs (48 atoms): 173 to 1,350 s each on 8 vCPUs (AMD EPYC, Intel Xeon).", "DD-RSH-CAM band edges of the host in our DFT code (4 atoms): 6 s on 16 vCPUs (AMD EPYC).", "DD-RSH-CAM relaxation of the host's own cell in our DFT code (4 atoms): 16 s on 8 vCPUs (Intel Xeon).", "DD-RSH-CAM band edges of the host in our DFT code (4 atoms): 14 s on 8 vCPUs (Intel Xeon).", "HSE06 single point of a reference in our DFT code, 2 runs (2 atoms): 15 to 16 s each on 8 vCPUs (AMD EPYC).", "r²SCAN+rVV10 single point, with a search for lower states, in our DFT code, 5 runs (48 atoms): 35 to 103 s each on 8 vCPUs (AMD EPYC).", "r²SCAN+rVV10 single point of a reference in our DFT code, 2 runs (2 atoms): 4 to 14 s each on 8 vCPUs (AMD EPYC, Intel Xeon).", "G₀W₀ of the host in our DFT code (4 atoms): 22 s on 16 vCPUs (Intel Xeon).", "G₀W₀ of a doped supercell in our DFT code (48 atoms): 54 s on 16 vCPUs (AMD EPYC)."]}